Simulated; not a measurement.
{"formula": "ScMgPdGa", "space_group": "F-43m", "property": "core-level shift in X-ray photoemission", "of": {"line": "Sc 2p", "reference": "scandium, in space group 194"}, "method": {"name": "r²SCAN without spin–orbit coupling, with a core electron lifted to the Fermi level on one atom in a supercell of 32 atoms, and the valence electrons relaxed (ΔSCF). Our own script subtracts the reference crystal's result", "program": "VASP 6.6.1", "known_error": "In our tests on 43 lines of metals it missed the measured shifts by 0.3 eV on average, and Pd's and Pt's in intermetallics were about 0.6 too high."}, "notes": ["A positive shift is a higher binding energy than the reference's. The initial-state part is from the level's depth in the ground state, and the screening part is positive where the hole is screened less well than in the reference. Satellites, vibrations and surfaces are left out.", "The level's depth is from the crystal's own cell, and the screening part from two runs of the supercell with the same settings, with the hole and without. There the hole's atom is a species of its own, and the others may have softer PAW files.", "The reference was calculated at its measured structure."], "structure": {"cell": {"a": 6.53}, "sites": [["Sc", "4a", 0, 0, 0], ["Mg", "4b", 0.5, 0.5, 0.5], ["Pd", "4c", 0.25, 0.25, 0.25], ["Ga", "4d", 0.75, 0.75, 0.75]], "relaxed_in": "r²SCAN", "starting_structure": "a calculated one from the Alexandria database"}, "values": {"binding_energy_from_the_fermi_level_eV": 398.61, "binding_energy_shift_eV": 0.31, "initial_state_part_eV": 0.14, "screening_part_eV": 0.16, "counted_from": "the Fermi level", "reference_counted_from": "the Fermi level"}, "ground_state": {"method": "r²SCAN", "program": "our DFT code", "energy_above_hull_meV_per_atom": 45, "magnetic_order": "none"}, "run_times": {"this_property": ["VASP, r²SCAN ground state with its core levels, 2 runs: 26 s (2 atoms, 5,200 k-points) and 47 s (4 atoms, 15×15×15 k-mesh) on 16 vCPUs.", "VASP, r²SCAN ΔSCF core-level binding energy from a ground state and a core-hole run, 2 runs: 5.1 min (32 atoms, 4×4×4 k-mesh) and 11 min (36 atoms, 48 k-points) on 16 vCPUs.", "Together these used 4.6 vCPU-hours.", "Its runs, timed or not, include those on its reference."]}}